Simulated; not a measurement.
{"formula": "Pu(TeO3)2", "space_group": "P2_1/c", "property": "orbital make-up of the electronic states", "method": {"name": "r²SCAN+U (U = 1 eV on Pu), with Löwdin's projections of the states", "program": "dft", "known_error": "We haven't tested it with a U on an f shell, and without a U another choice of orbitals often changes a share by 10 to 60% of itself, and typically moves a centre by 0.1 eV, or by 0.3 for an early metal's d and 0.7 for a metal's p."}, "notes": ["The DFT code projects the states on free atoms' orbitals, made orthogonal by Löwdin's method, and our own script averages over energy, so counts and shares are approximate.", "A shell's centre is the mean energy of the middle 80% of its filled states, over all its element's atoms, and its marks are the means around their 10% and 90% points. Its count includes its share of the bonds, so a formally empty shell has one too.", "What a shell has below the lowest energy that is counted, as in the 2s bands of N, O and F, is left out, so its count can be short.", "Energies are from the valence-band top, and states are counted down to −12 eV, or −17 for Te 5s. A shell may have gaps between its marks, so its centre is a mean and needn't be a level. Weight in a distant band can pull a mark far out, and the centre too.", "The U lowers the filled states of the shell that it acts on and raises the empty ones, so these figures depend on its size.", "In reality the 5f states of Pu are much changed by spin–orbit coupling and by correlation, which are left out, so their figures are only a rough guide.", "The shares of the highest filled and the lowest empty state are means over any states that are degenerate with them. Those within 0.3 eV can differ, since a flatter band nearby can outweigh that state.", "The rest of the states lies in shells that aren't named, such as most elements' outer s, or in no orbital, as between the atoms. Most metals' empty p shells aren't projected on, so their neighbours' counts and shares take in part of that weight.", "The d shell of Pu is wide enough to take in part of the neighbours' states, so its weight in the filled states can be too high.", "These states are calculated without spin–orbit coupling, which would split Te 5p.", "The remaining notes are on the crystal's structure and ground state.", "r²SCAN+U can choose the wrong magnetic order, or give one to a crystal that really has none."], "caution": "The crystal's structure or ground state is in some doubt; see the notes after the results.", "values": {"filled_shells": {"Pu 6d": {"electrons_per_atom": 1.4, "centre_eV": -3.65, "lower_mark_eV": -6.4, "upper_mark_eV": -1.5}, "Pu 5f": {"electrons_per_atom": 4.7, "centre_eV": -1.58, "lower_mark_eV": -3.3, "upper_mark_eV": -0.6}, "Te 5s": {"electrons_per_atom": 1.3, "centre_eV": -8.11, "lower_mark_eV": -10.0, "upper_mark_eV": -1.1}, "Te 5p": {"electrons_per_atom": 1.9, "centre_eV": -4.18, "lower_mark_eV": -5.7, "upper_mark_eV": -1.2}, "O 2p": {"electrons_per_atom": 4.9, "centre_eV": -2.64, "lower_mark_eV": -5.6, "upper_mark_eV": -0.9}}, "shares_within_0.3_eV_of_the_valence_band_top_percent": {"O 2p": 57, "Pu 5f": 24, "Te 5p": 8, "Te 5s": 6, "Pu 6d": 1, "the rest": 3}, "shares_within_0.3_eV_of_the_conduction_band_bottom_percent": {"Pu 5f": 89, "O 2p": 7, "Te 5p": 1, "Pu 6d": 1, "the rest": 2}, "shares_of_the_highest_filled_state_percent": {"O 2p": 58, "Pu 5f": 23, "Te 5p": 8, "Te 5s": 7, "Pu 6d": 1, "the rest": 3}, "shares_of_the_lowest_empty_state_percent": {"Pu 5f": 93, "O 2p": 3, "Te 5p": 1, "Pu 6d": 1, "the rest": 2}, "other_spins_edge_below_the_valence_band_top_eV": 0.3, "other_spins_edge_above_the_conduction_band_bottom_eV": 1.02, "top_and_bottom_have_opposite_spins": false}, "structure": {"cell": {"a": 7.01, "b": 11.145, "c": 8.51, "beta": 123.99}, "sites": [["Pu", "4e", 0.2456, 0.0913, 0.0007], ["Te", "4e", 0.2246, 0.0784, 0.4585], ["Te", "4e", 0.3002, 0.7228, 0.5723], ["O", "4e", 0.0399, 0.0152, 0.7084], ["O", "4e", 0.0614, 0.2236, 0.4004], ["O", "4e", 0.1208, 0.5915, 0.561], ["O", "4e", 0.3413, 0.1088, 0.309], ["O", "4e", 0.4908, 0.5969, 0.5807], ["O", "4e", 0.4741, 0.7524, 0.3343]], "relaxed_in": "r²SCAN+U (U = 1 eV on Pu)", "starting_structure": "a measured one from the Crystallography Open Database"}, "ground_state": {"method": "r²SCAN+U", "program": "dft", "energy_above_hull_meV_per_atom": 2, "magnetic_order": "ferromagnetic", "kind_of_order_is_decided_in_this_method": false}, "notes_on_the_results": {"notes": ["The remaining notes are on the crystal's structure and ground state.", "The ground state's moments on plutonium are the spins alone, without the orbital moments that spin–orbit coupling brings. The real moments on plutonium, and their order, may be quite different, or they may vanish.", "The magnetic order is undecided, since the lowest states are too close to rank with confidence.", "The gap depends on the order: in r²SCAN+U and on the same k-points, another state, with opposed spins and no net moment, has a gap that is 0.15 eV wider.", "The electrons with a U may settle in several states, and this is the lowest that a search found in this cell.", "The ground state's band edges weren't searched for again with spin–orbit coupling, so its gap with that may be too wide."]}, "run_times": {"this_property": ["r²SCAN+U single point with density of states (36 atoms, 48 k-points, 360-point k-mesh for the density of states, spin-polarised): 4.5 min on 16 vCPUs (AMD EPYC)."]}}